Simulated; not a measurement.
{"formula": "Bi3SbTe6", "space_group": "R-3m", "property": "doping limits", "method": {"name": "r²SCAN+rVV10 supercells of the charged native defects, at one k-point, corrected for their size, and set against HSE06's band edges, with the energies of some that come near setting a limit from a larger supercell of 120 atoms", "program": "VASP 6.6.1, with our DFT code for the band edges and the permittivity, and pydefect 0.10.1 for the correction", "known_error": "Where two crystals' limits differed by 0.75 eV or more, the one with the lower value had reached the higher measured carrier density in 26 of 26 p-type pairs, mostly against three oxides, and 36 of 47 n-type ones, and in wide gaps the limits can be too hopeful by 0.7 eV or more."}, "notes": ["A limit is the Fermi level at which the first of these native defects costs nothing, and says nothing of whether a dopant dissolves or is shallow.", "The remaining notes are on the crystal's structure and ground state.", "The ground state's band edges weren't searched for again with spin–orbit coupling, so its gap with that may be too wide. The ground state's two gaps alone don't show whether spin–orbit coupling has inverted the bands.", "Without spin–orbit coupling, the gap in r²SCAN+rVV10 of a compound of Pb, Bi or Po can be far wider than the real one, as it is in PbTe and Bi₂Te₃.", "With spin–orbit coupling a gap in r²SCAN+rVV10 is usually too narrow, unless the bands are inverted, so it needn't be nearer the real one than the gap without."], "values": {"host_band_gap_eV": 0.71, "p_type_limit_above_valence_band_eV": -0.26, "n_type_limit_below_conduction_band_eV": 0.0, "growth_for_these_limits": "the best for each doping"}, "structure": {"cell": {"a": 8.737, "c": 31.327}, "sites": [["Bi", "18h", 0.1659, 0.8341, 0.7316], ["Sb", "6c", 0, 0, 0.3972], ["Te", "3a", 0, 0, 0], ["Te", "6c", 0, 0, 0.2126], ["Te", "9e", 0.5, 0, 0], ["Te", "18h", 0.162, 0.838, 0.5481]], "relaxed_in": "r²SCAN+rVV10", "starting_structure": "an ordered model of a disordered alloy, made by putting other elements into a structure from the Materials Project or the Crystallography Open Database and relaxing it with the learned potential PET-OMat"}, "ground_state": {"method": "r²SCAN+rVV10", "program": "our DFT code", "energy_above_hull_meV_per_atom": 0, "magnetic_order": "none"}, "notes_on_the_results": {"notes": ["The limits are from vacancies of Bi, Sb and Te; interstitial Bi, Sb and Te; the antisites Bi on Sb, Bi on Te, Sb on Bi, Sb on Te, Te on Bi and Te on Sb. Of the sites of Te, only three were calculated. Net charges are in brackets, with any spin. The elements' usual charges are no guide here, so each is taken with its electrons paired at growing charges of both signs, up to one that is too great for it, and beyond 4 only as far as its ions' full charges lead. Unpaired electrons are tried where one of those states has a level for them. A listed state needn't be the defect's stable one anywhere in the gap, and at a high charge may include carriers that the host traps beside it. A defect that rebuilds its bonds in a way that wasn't calculated may cost less, which would make a limit too hopeful. The supercell has 60 atoms, and its images lie 11.6 Å apart. There, at one mean-value k-point, away from Γ, VASP relaxed 322 defect structures with PBEsol, and then, with r²SCAN+rVV10, each defect's best at each charge that it held. A relaxation stops, often at its first step in the second functional, once it is predicted to gain under 4 meV more in the first or 8 meV in the second, and that gain is counted. One that runs out of steps may have up to 50 meV left. The size correction (after Kumagai and Oba) uses a static permittivity of 25 to 124 by axis.", "Aligned by the mean electrostatic potential, HSE06's valence-band top lies 0.14 eV below r²SCAN+rVV10's, and its conduction-band bottom 0.03 eV above r²SCAN+rVV10's, whose gap is 0.55 eV with the supercell's settings. These values leave out spin–orbit coupling, which narrows the ground state's gap by 0.41 eV. The chemical potentials are bounded by the crystal's competing phases, calculated in our DFT code with r²SCAN+rVV10 at 0 K. Any lower form of its own formula is ignored.", "With r²SCAN+rVV10, VASP also relaxed the defects that come within 0.2 eV of setting a limit in a larger supercell, of 120 atoms whose images lie 16.9 Å apart, and corrected them likewise. That changed their energies by +0.09 eV for interstitial Sb (3+), +0.01 eV for Te on Sb (+), +0.18 eV for interstitial Sb (4+, spin 1/2), +0.04 eV for interstitial Bi (3+), +0.02 eV for Te on Bi (+), +0.11 eV for interstitial Te (4+), +0.21 eV for interstitial Sb (5+), +0.26 eV for Bi on Te (5+), +0.10 eV for the Bi vacancy (3−), +0.02 eV for Sb on Te (−), +0.11 eV for the Sb vacancy (3−) and +0.31 eV for the Te vacancy (4−). The results include those changes, while the structures and the other defects' energies are the first cell's. The first cell alone gave a p-type limit of −0.23 eV and an n-type limit of 0.03 eV. In our tests, doubling the cell once more moved such defects' pinning levels by 0.03 eV on average, either way, and by 0.16 at most.", "p-type limit: −0.26 eV, counted from the valence-band top into the gap, and so inside the band. Only with the Fermi level there would interstitial Sb (3+) and Te on Sb (+) cost nothing. By HSE06's edges that is too near the edge to tell whether p-type doping is hindered. This is in the growth that favours p-type doping most, with chemical potentials, counted from the elements at 0 K, of −0.64 eV for Bi, −0.33 eV for Sb and −0.02 eV for Te, in equilibrium with solid Bi₂Te₃ from the Materials Project.", "In that growth, with the Fermi level at the valence-band top, the formation energies, in the order in which the donors would pin it, are 0.78 eV for interstitial Sb (3+), 0.26 eV for Te on Sb (+), 0.83 eV for interstitial Bi (3+), 1.18 eV for interstitial Sb (4+, spin 1/2), 1.37 eV for interstitial Te (4+), 0.34 eV for Te on Bi (+), 2.04 eV for interstitial Sb (5+), 2.31 eV for Bi on Te (5+), 2.44 eV for interstitial Bi (5+), 2.00 eV for Bi on Te (4+, spin 1/2), 1.56 eV for interstitial Te (3+, spin 1/2), 1.21 eV for the Te vacancy (2+), 2.05 eV for Bi on Te (3+), 1.49 eV for interstitial Sb (2+, spin 1/2), 1.67 eV for interstitial Te (2+), 1.65 eV for the Te vacancy (+, spin 1/2), 1.76 eV for Sb on Te (+), 1.90 eV for interstitial Te (+, spin 1/2), 1.92 eV for interstitial Sb (+), 1.99 eV for Bi on Te (+) and 2.00 eV for interstitial Bi (+). Where a defect costs more at a greater charge, by these energies it never takes that charge with the Fermi level in the gap. Interstitial Sb (3+) has 6 Te at 2.97 to 3.02 Å and 2 Sb at 3.59 Å.", "n-type limit: 0.00 eV, counted from the conduction-band bottom into the gap. With the Fermi level there, the Bi vacancy (3−) and Sb on Te (−) cost nothing. By HSE06's edges that is too near the edge to tell whether n-type doping is hindered. This is in the growth that favours n-type doping most, with chemical potentials, counted from the elements at 0 K, of −0.33 eV for Bi, −0.01 eV for Sb and −0.23 eV for Te, in equilibrium with solid Bi₂Te₃ from the Materials Project.", "In that growth, with the Fermi level at the conduction-band bottom, the formation energies, in the order in which the acceptors would pin it, are −0.01 eV for the Bi vacancy (3−), 0.00 eV for Sb on Te (−), 0.02 eV for the Sb vacancy (3−), 0.78 eV for the Te vacancy (4−), 0.23 eV for Bi on Te (−), 0.72 eV for the Te vacancy (3−, spin 1/2), 1.71 eV for Te on Bi (5−), 1.42 eV for Te on Bi (4−, spin 1/2), 2.29 eV for Te on Sb (5−), 1.90 eV for Te on Sb (4−, spin 1/2), 1.47 eV for Te on Sb (3−), 1.58 eV for Te on Bi (3−), 2.53 eV for interstitial Te (4−), 1.39 eV for Te on Sb (2−, spin 1/2), 1.44 eV for the Te vacancy (2−), 1.49 eV for Te on Bi (2−, spin 1/2), 2.57 eV for interstitial Te (3−, spin 1/2), 2.80 eV for interstitial Sb (3−), 2.09 eV for interstitial Te (2−), 3.27 eV for interstitial Bi (3−), 1.19 eV for Te on Sb (−), 1.27 eV for Te on Bi (−), 1.60 eV for the Te vacancy (−, spin 1/2), 1.68 eV for the Bi vacancy (−), 2.03 eV for interstitial Sb (−), 2.28 eV for interstitial Te (−, spin 1/2) and 2.44 eV for interstitial Bi (−). Where a defect costs more at a greater charge, by these energies it never takes that charge with the Fermi level in the gap. Around the Bi vacancy (3−), its 6 nearest Te (at first 3.06 to 3.25 Å away) move about 0.05 Å inwards.", "The Bi vacancy (+), the Sb vacancy (+), the Te vacancy (4+), the Te vacancy (3+), interstitial Bi (4+), Bi on Sb (2+), Bi on Sb (+), Bi on Te (7+), Bi on Te (2+), Bi on Te (6+), Sb on Bi (2+), Sb on Bi (+), Sb on Te (3+), Sb on Te (2+), Te on Bi (3+), Te on Bi (2+), Te on Sb (3+), Te on Sb (2+), the Bi vacancy (2−) and the Sb vacancy (−) are left out, since each doesn't hold that charge here, and takes electrons from the valence band or from distant atoms. Interstitial Bi (2+), the Bi vacancy (5−), the Bi vacancy (4−), the Sb vacancy (5−), the Sb vacancy (4−), interstitial Bi (2−), interstitial Sb (2−), Bi on Sb (2−), Bi on Sb (−), Bi on Te (3−), Bi on Te (2−), Sb on Bi (2−), Sb on Bi (−), Sb on Te (3−), Sb on Te (2−), Te on Bi (7−), Te on Bi (6−), Te on Sb (7−) and Te on Sb (6−) are left out, since each doesn't hold that charge here, and gives electrons to the conduction band or to distant atoms. Whether a defect holds a charge was tested only in PBEsol or r²SCAN, so a state that is left out might be held with the Fermi level between r²SCAN's band edge and HSE06's. The p-type limit lies beyond r²SCAN's own band edge, so such a state could pin the Fermi level sooner. A hole or an electron in a wide orbital that is made of a band's own states is taken to move with that band's edge from r²SCAN to HSE06. The formation energies above include that change, which is 0.28 eV for interstitial Bi (5+), 0.28 eV for interstitial Sb (5+), 0.03 eV for interstitial Sb (2+, spin 1/2), 0.14 eV for interstitial Sb (4+, spin 1/2), 0.28 eV for Bi on Te (+), 0.28 eV for Bi on Te (3+), 0.28 eV for Bi on Te (5+), 0.14 eV for Bi on Te (4+, spin 1/2), 0.28 eV for Sb on Te (+), 0.28 eV for the Bi vacancy (−), 0.03 eV for interstitial Te (3−, spin 1/2), 0.11 eV for Te on Bi (3−), 0.05 eV for Te on Bi (5−), 0.05 eV for Te on Bi (2−, spin 1/2), 0.03 eV for Te on Bi (4−, spin 1/2), 0.11 eV for Te on Sb (3−), 0.16 eV for Te on Sb (5−), 0.08 eV for Te on Sb (2−, spin 1/2) and 0.14 eV for Te on Sb (4−, spin 1/2)."]}, "run_times": {"this_property": ["Our DFT code, r²SCAN single point (20 atoms, 16 k-points): 9 s on 4 vCPUs (AMD EPYC).", "Our DFT code, r²SCAN single point (20 atoms, 108 k-points): 12 s on 16 vCPUs (AMD EPYC).", "Our DFT code, r²SCAN single point with band energies, 2 runs (20 atoms, 36 k-points): 12 s (bands at 14 k-points) and 15 s (bands at 39 k-points) on 16 vCPUs (AMD EPYC).", "Our DFT code, r²SCAN single point with band energies (20 atoms, 36 k-points, bands at 4 k-points): 22 s on 4 vCPUs (AMD EPYC).", "Our DFT code, HSE06 single point with band energies (20 atoms, 25 k-points, bands at 5 k-points): 4.0 min on 32 vCPUs (AMD EPYC).", "Our DFT code, r²SCAN DFPT Γ-point phonons, permittivity and Born charges with their ground state (20 atoms, 108 k-points, 108-point k-mesh for the density and further k-points of its own for the field's response): 15 min on 16 vCPUs (Intel Xeon).", "pydefect, finite-size charge corrections, 385 runs: 1 to 5 s each on 4 vCPUs, summing to 16 min.", "Its runs, timed or not, include those on the perfect crystal, and any on an element, but not those behind its hull of competing phases."]}}